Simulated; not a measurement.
{"formula": "CsPbCl3", "space_group": "Pm-3m", "property": "relaxed structure and ground state", "method": {"name": "BLYP", "program": "dft", "in_general": "The crystal is relaxed with density functional theory in a plane-wave PAW code, using BLYP, a GGA functional, with spin. DFT starts from a learned potential's guess (PET-MAD or PET-OMat) where that lies near the starting structure, and from the starting structure too where the guess goes far. A few collinear magnetic orders are tried wherever a moment survives, and the relaxation keeps the starting symmetry unless such an order lowers it. All this is at 0 K, for perfectly ordered crystals, without zero-point energy, spin–orbit coupling, a Hubbard U or long-range dispersion forces.", "caveats": ["Spin–orbit coupling, which is left out, may narrow this gap. In our tests on 186 insulators with lead, pooled over methods from PBE and r²SCAN to hybrids and G₀W₀, it took 0.3 eV off the gap in the median, and up to 1.4."]}, "values": {"volume_Å3_per_atom": 39.93, "density_g_per_cm3": 3.71, "formation_energy_eV_per_atom": -1.621, "band_gap_eV": 2.44, "least_direct_gap_eV": 2.44, "magnetic_order": "none"}, "structure": {"cell": {"a": 5.845}, "sites": [["Cs", "1a", 0, 0, 0], ["Pb", "1b", 0.5, 0.5, 0.5], ["Cl", "3c", 0, 0.5, 0.5]], "relaxed_in": "BLYP", "starting_structure": "a calculated one from the Materials Project", "before_relaxation": {"space_group": "Pm-3m", "cell": {"a": 5.68}, "sites": [["Cs", "1a", 0, 0, 0], ["Pb", "1b", 0.5, 0.5, 0.5], ["Cl", "3c", 0, 0.5, 0.5]]}}, "notes_on_the_results": {"notes": ["Relaxed CsPbCl₃: space group Pm-3m, 5 atoms in the primitive cell, 39.93 Å³ per atom, 3.71 g/cm³", "Neighbours: Cs has 12 Cl at 4.13 Å [CsCl₁₂ cuboctahedron]. Pb has 6 Cl at 2.92 Å [PbCl₆ octahedron]. Cl has 2 Pb at 2.92 Å (180° apart) and 4 Cs at 4.13 Å.", "Formation energy: −1.621 eV per atom, from bcc Cs (space group Im-3m), fcc Pb (space group Fm-3m) and Cl₂ molecules.", "Magnetism: no moments survive from a start with parallel spins.", "Band gap (BLYP): 2.44 eV, direct, at R. Spin–orbit coupling, which is left out, may narrow this gap. In our tests on 186 insulators with lead, pooled over methods from PBE and r²SCAN to hybrids and G₀W₀, it took 0.3 eV off the gap in the median, and up to 1.4."]}, "run_times": {"this_calculation": ["BLYP single point (5 atoms, 54 k-points, spin-polarised): 2 s on 4 vCPUs (AMD EPYC).", "BLYP relaxation, 2 runs (5 atoms): 8 s (256 k-points, 3 steps) and 9 s (54 k-points, 6 steps) on 4 vCPUs (Intel Xeon).", "BLYP single point with band energies, 2 runs (5 atoms, 54 k-points): 2 s (bands at 19 k-points) and 2 s (bands at 2 k-points) on 4 vCPUs (AMD EPYC).", "Together these used 92 vCPU-seconds."]}}